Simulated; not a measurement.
{"formula": "BaAl2S4", "space_group": "Cccm", "property": "large polarons", "method": {"name": "r²SCAN+rVV10, by Fröhlich's model and Feynman's solution of it, from the band masses, the Born charges and the vibrations at Γ, with the response to a field in r²SCAN", "program": "dft", "known_error": "In our tests on six simple semiconductors and halides, the electrons' coupling lay within 20% of the value that follows from measurements in five (listed by Devreese, arXiv:cond-mat/0004497) and was half of it in CuCl (whose measured phonon we took from memory), and holes, edges of d or f bands and compounds of Pb, Bi or Po weren't tested."}, "notes": ["Masses are in electron masses, at the polar phonons' energy from each band edge, and α is the Fröhlich coupling. The model leaves out short-range forces, which can trap a carrier whatever its α.", "The remaining notes are on the crystal's structure and ground state.", "The gap in r²SCAN+rVV10 is typically 20 to 30% too narrow, by our tests."], "structure": {"cell": {"a": 5.913, "b": 10.923, "c": 10.963}, "sites": [["Ba", "4a", 0, 0, 0.25], ["Al", "8l", 0.0007, 0.2582, 0], ["S", "8k", 0.25, 0.25, 0.1562], ["S", "8l", 0.238, 0.9061, 0]], "relaxed_in": "r²SCAN+rVV10", "starting_structure": "a calculated one from the Alexandria database"}, "values": {"electron_frohlich_coupling": 1.93, "electron_polaron_binding_meV": 66, "electron_polaron_mass_m_e": 1.0, "hole_frohlich_coupling": 2.81, "hole_polaron_binding_meV": 97, "hole_polaron_mass_m_e": null, "mean_longitudinal_polar_phonon_meV": 33}, "ground_state": {"method": "r²SCAN+rVV10", "program": "dft", "energy_above_hull_meV_per_atom": 0, "magnetic_order": "none"}, "notes_on_the_results": {"notes": ["ε∞ is 4.12 and ε₀ is 7.40, and 1/ε∞ − 1/ε₀, as a mean over directions, is 0.107. The longitudinal polar modes that screen most lie between 15 and 63 meV. One mean stands for them only roughly.", "Electrons, at Γ: the conductivity mass is 0.66, and α uses ⟨√m⟩² = 0.71. Summed over the polar modes, α is 1.93, and with a mean phonon of 33 meV the length √(ħ/2mω) is 12.7 Å. The polaron is bound by 65.8 meV, and its mass is 1.0. By direction and band, the masses run from about 0.47 to 1.6 or more, so one mass stands for them only roughly.", "Holes, at Γ: the conductivity mass is 1.1, and α uses ⟨√m⟩² = 1.5, over 2 bands. Summed over the polar modes, α is 2.81, and with a mean phonon of 33 meV the length √(ħ/2mω) is 8.7 Å. The polaron is bound by 97.1 meV, and its mass is 2.3. With the band's anisotropy, the coupling adds to the polaron's mass, to first order, as α = 3.47 would in a round band. The bands' mixing, which is left out, would make the polaron heavier. By direction and band, the masses run from about 0.29 to 11 or more, so one mass stands for them only roughly. The band is no ellipsoid, and by a rough estimate its warping could change the polaron's mass by over a fifth. So the polaron's mass counts as no value.", "Each band within 0.12 eV of an edge is calculated out to 0.4 Å⁻¹ from it, and interpolated smoothly between the calculated directions. The conductivity mass is from the carriers' mean squared speed in those bands, by Boltzmann's weights. Their kT is set to two fifths of the phonons' energy, so that a parabolic band's current would be carried at that energy.", "For the coupling and the range of masses, a band is taken as a parabola in each direction, which understates α and the polaron's mass where it flattens further out. Where it doesn't reach the phonons' energy, the parabola is fitted where it comes nearest to that, and is rough. In the coupling, a split-off band counts by its Boltzmann factor at 300 K, or is left out if it's over 0.04 eV away and flat in some direction. A polaron's mass is the conductivity mass times the factor that Feynman's whole solution gives for the ellipsoid that best fits its band."]}, "run_times": {"this_property": ["r²SCAN+rVV10 finite-difference Γ-point phonons with their ground state (14 atoms, 32 k-points): 35 s on 16 vCPUs (AMD EPYC).", "r²SCAN DFPT permittivity and Born charges with their ground state (14 atoms, 32 k-points, further k-points of its own for the field's response): 9 s on 16 vCPUs (AMD EPYC).", "r²SCAN+rVV10 single point with band energies (14 atoms, 32 k-points, bands at 56 k-points): 5 s on 16 vCPUs (AMD EPYC).", "r²SCAN+rVV10 single point with band energies (14 atoms, 32 k-points, bands at 4 k-points): 8 s on 4 vCPUs (AMD EPYC).", "Together these used 14 vCPU-minutes."]}}